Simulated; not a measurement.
{"formula": "Ca2Al3Si", "space_group": "R-3m", "property": "electric field gradients and quadrupole couplings", "method": {"name": "r²SCAN", "program": "dft", "known_error": "In our tests on 74 crystals, 83 quadrupole couplings of various elements lay typically 10% from the measured ones, and within 25% four times in five, though small ones can be far off."}, "notes": ["The gradients are for atoms at rest. Vzz is the tensor's principal value of largest size. A coupling is the size of eQVzz/h, for the isotope's tabulated quadrupole moment Q (Stone, IAEA, INDC(NDS)-0833, 2021)."], "caution": "Some of these results are doubtful; see the notes after them.", "values": {"sites": {"Ca": {"Vzz_1e21_V_per_m2": -0.82, "asymmetry": 0.0, "isotope": "43Ca", "quadrupole_coupling_size_MHz": 0.807, "highest_NQR_line_MHz": 0.173}, "Al": {"Vzz_1e21_V_per_m2": 1.64, "asymmetry": 0.49, "Vzz_axis": "towards a neighbouring Si", "isotope": "27Al", "quadrupole_coupling_size_MHz": 5.81, "highest_NQR_line_MHz": 1.67}, "Si": {"Vzz_1e21_V_per_m2": 2.1, "asymmetry": 0.0}}}, "structure": {"cell": {"a": 5.505, "c": 13.825}, "sites": [["Ca", "6c", 0, 0, 0.3745], ["Al", "9d", 0.5, 0, 0.5], ["Si", "3a", 0, 0, 0]], "relaxed_in": "r²SCAN", "starting_structure": "a calculated one from the Alexandria database"}, "ground_state": {"method": "r²SCAN", "program": "dft", "energy_above_hull_meV_per_atom": 33, "magnetic_order": "none"}, "notes_on_the_results": {"notes": ["By Löwdin's projections, Al's p orbital along the axis of Vzz holds 0.66 electrons, and the two across it 0.81 each on average. These counts move charge from anions to cations, so they compare only between sites with like neighbours, and to about 0.03 electron. In our tests an imbalance of under 0.2 electron followed the gradient poorly.", "At Ca and Si, a coarser mesh of k-points may change the gradient by up to a quarter, or by 0.04 × 10²¹ V/m² where it is small."]}, "run_times": {"this_property": ["r²SCAN single point with electric field gradients (6 atoms, 15×15×15 k-mesh): 7 s on 16 vCPUs (AMD EPYC).", "r²SCAN single point with electric field gradients (6 atoms, 12×12×12 k-mesh): 12 s on 4 vCPUs (AMD EPYC).", "r²SCAN single point (6 atoms, 9×9×9 k-mesh): 9 s on 4 vCPUs (AMD EPYC).", "Together these used 3.3 vCPU-minutes."]}}